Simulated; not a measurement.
{"formula": "Na3LiPu2O6", "space_group": "C2/m", "property": "electric field gradients and quadrupole couplings", "method": {"name": "r²SCAN+U (U = 1 eV on Pu)", "program": "dft", "known_error": "In our tests on 74 crystals, none a known magnet or with a U, 83 quadrupole couplings lay typically 10% from the measured ones, but small ones can be far off, and in four salts with nearly degenerate d orbitals Fe's Mössbauer splittings were mostly 1.6 to 3 times too large."}, "notes": ["The gradients are for atoms at rest. Vzz is the tensor's principal value of largest size. A coupling is the size of eQVzz/h, for the isotope's tabulated quadrupole moment Q (Stone, IAEA, INDC(NDS)-0833, 2021). A site's number counts its element's sites in the structure's order.", "Spin–orbit coupling is left out, which can move the gradients at and beside Pu. In our tests it moved some heavy elements' by next to nothing, and Bi's in Bi₂Se₃ by over half.", "The remaining notes are on the crystal's structure and ground state.", "With spin–orbit coupling a gap in r²SCAN+U is usually too narrow, so it needn't be nearer the real one than the gap without.", "r²SCAN+U can choose the wrong magnetic order, or give one to a crystal that really has none."], "caution": "Some of these results are doubtful; see the notes after them.", "values": {"sites": {"Na1": {"Vzz_1e21_V_per_m2": -0.63, "asymmetry": 0.34, "Vzz_axis": "towards a neighbouring O", "isotope": "23Na", "quadrupole_coupling_size_MHz": 1.57, "highest_NQR_line_MHz": 0.801}, "Na2": {"Vzz_1e21_V_per_m2": -0.41, "asymmetry": 0.79, "Vzz_axis": "at 25° to its shortest bond (to O)", "isotope": "23Na", "quadrupole_coupling_size_MHz": 1.04, "highest_NQR_line_MHz": 0.572}, "Li": {"Vzz_1e21_V_per_m2": 0.054, "asymmetry": 0.21, "isotope": "7Li", "quadrupole_coupling_size_MHz": 0.052, "highest_NQR_line_MHz": 0.026}, "Pu": {"Vzz_1e21_V_per_m2": null}, "O1": {"Vzz_1e21_V_per_m2": -0.6, "asymmetry": 0.9, "isotope": "17O", "quadrupole_coupling_size_MHz": 0.374, "highest_NQR_line_MHz": 0.101}, "O2": {"Vzz_1e21_V_per_m2": -1.02, "asymmetry": 0.89, "isotope": "17O", "quadrupole_coupling_size_MHz": 0.634, "highest_NQR_line_MHz": 0.171}}}, "structure": {"cell": {"a": 5.888, "b": 10.104, "c": 5.794, "beta": 109.75}, "sites": [["Na", "2a", 0, 0, 0], ["Na", "4g", 0, 0.3455, 0], ["Li", "2d", 0, 0.5, 0.5], ["Pu", "4h", 0, 0.168, 0.5], ["O", "4i", 0.222, 0, 0.7183], ["O", "8j", 0.248, 0.3247, 0.717]], "relaxed_in": "r²SCAN+U (U = 1 eV on Pu)", "starting_structure": "a calculated one from the Alexandria database"}, "ground_state": {"method": "r²SCAN+U", "program": "dft", "energy_above_hull_meV_per_atom": 39, "magnetic_order": "antiferromagnetic"}, "notes_on_the_results": {"notes": ["In 10²¹ V/m², Vzz comes out as +38.0 (asymmetry 0.51) at Pu. That isn't given as a value, since the f shell may be partly filled, and this calculation can't be relied on for which of its orbitals are filled.", "The gradients are those of the magnetic state, whose order, uneven filling of the orbitals or slight distortion can give a site a gradient or an asymmetry that the structure's symmetry forbids. Where it makes a site's atoms differ, the largest is given. Vzz runs from −1.02 to −0.69 at O2. An NQR line leaves out the hyperfine field of that order, which would split it.", "Where the asymmetry is near 1, Vzz's sign and axis say little.", "The remaining notes are on the crystal's structure and ground state.", "The ground state's moments on plutonium are the spins alone, without the orbital moments that spin–orbit coupling brings. The real moments on plutonium, and their order, may be quite different, or they may vanish.", "An order of the f orbitals strains the crystal by up to 0.7% and shifts atoms by up to 0.01 Å, which is averaged out in the structure that is given.", "The electrons with a U may settle in several states, and this is the lowest that a search found in this cell."]}, "run_times": {"this_property": ["r²SCAN+U single point with electric field gradients (24 atoms, 168 k-points, spin-polarised): 2.7 min on 16 vCPUs (Intel Xeon)."]}}